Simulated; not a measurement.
{"formula": "Sr11LaFe6Mo6O36", "space_group": "P1", "property": "band gap", "method": {"name": "HSE06, without phonons or spin–orbit coupling", "program": "dft", "known_error": "In our tests on 44 magnetic insulators of 3d metals, HSE06 missed the measured gap, mostly an edge of absorption, by 0.7 eV on average, and was usually too wide."}, "notes": ["The least direct gap is taken within one spin.", "An atomic sphere holds only a third to three quarters of a 4d or 5d ion's spin.", "Coordinates of k are in the reciprocal axes of the conventional cell.", "The remaining notes are on the crystal's structure and ground state.", "The gap in r²SCAN+U may be too narrow, but a U on Mo or W can also open a gap in a crystal that is really a metal.", "r²SCAN+U can choose the wrong magnetic order, or give one to a crystal that really has none."], "caution": "Some of these results are doubtful; see the notes after them.", "values": {"band_gap_eV": 0.75, "gap_type": "indirect", "valence_top_at": "zone-boundary point k = (0.5, 0.5, 0)", "conduction_bottom_at": "zone-boundary point k = (0, 0, 0.5)", "least_direct_gap_eV": 1.03, "least_direct_gap_at": "zone-boundary point k = (0, 0.5, 0.5)", "sizes_of_the_largest_moments_within_atomic_spheres_μB": {"Fe": 3.99, "Mo": 0.9, "O": 0.26}}, "structure": {"cell": {"a": 5.589, "b": 9.674, "c": 14.798, "alpha": 77.81, "beta": 79.17, "gamma": 73.78}, "sites": [["Sr", "1a", 0, 0, 0], ["Sr", "1a", -0.003, 0.2489, 0.7525], ["Sr", "1a", 0.3246, 0.7528, 0.5827], ["Sr", "1a", 0.3258, 1.0004, 0.3317], ["Sr", "1a", 0.3333, 0.4935, 0.8318], ["Sr", "1a", 0.3328, 0.2408, 0.0805], ["Sr", "1a", 0.6505, 0.7626, 0.9169], ["Sr", "1a", 0.6607, 0.4957, 0.1697], ["Sr", "1a", 0.6541, 0.2553, 0.413], ["Sr", "1a", 0.9947, 0.7538, 0.2502], ["Sr", "1a", 0.9985, 0.5021, 0.4972], ["La", "1a", 0.6576, 0.0032, 0.6748], ["Fe", "1a", 0.1585, 0.8819, 0.7927], ["Fe", "1a", 0.1616, 0.3778, 0.2929], ["Fe", "1a", 0.4901, 0.3736, 0.6277], ["Fe", "1a", 0.4952, 0.874, 0.121], ["Fe", "1a", 0.497, 0.1257, 0.8743], ["Fe", "1a", 0.8312, 0.8755, 0.4579], ["Mo", "1a", 0.1574, 0.6255, 0.0429], ["Mo", "1a", 0.1561, 0.1271, 0.5393], ["Mo", "1a", 0.497, 0.6273, 0.3752], ["Mo", "1a", 0.8259, 0.1237, 0.2106], ["Mo", "1a", 0.8273, 0.6282, 0.7067], ["Mo", "1a", 0.8278, 0.3741, 0.9571], ["O", "1a", 0.0068, 0.2254, 0.2589], ["O", "1a", 0.0191, 0.7189, 0.758], ["O", "1a", 0.1504, 0.9862, 0.1702], ["O", "1a", 0.1503, 0.4944, 0.6575], ["O", "1a", 0.1783, 0.2657, 0.4216], ["O", "1a", 0.1771, 0.7577, 0.9262], ["O", "1a", 0.1231, 0.9867, 0.6605], ["O", "1a", 0.1388, 0.4894, 0.1566], ["O", "1a", 0.1835, 0.7649, 0.4234], ["O", "1a", 0.1773, 0.2687, 0.9186], ["O", "1a", 0.2979, 0.5283, 0.3232], ["O", "1a", 0.3056, 0.0235, 0.8206], ["O", "1a", 0.3636, 0.7186, 0.0944], ["O", "1a", 0.3776, 0.2174, 0.5926], ["O", "1a", 0.4543, 0.9944, 0.4988], ["O", "1a", 0.4714, 0.4852, 0.9949], ["O", "1a", 0.5176, 0.7586, 0.2606], ["O", "1a", 0.4727, 0.9875, -0.0018], ["O", "1a", 0.4859, 0.4907, 0.4896], ["O", "1a", 0.5265, 0.261, 0.7508], ["O", "1a", 0.5018, 0.2611, 0.2516], ["O", "1a", 0.511, 0.767, 0.7514], ["O", "1a", 0.6433, 0.0234, 0.1623], ["O", "1a", 0.6444, 0.5328, 0.654], ["O", "1a", 0.6919, 0.7259, 0.4288], ["O", "1a", 0.6975, 0.2246, 0.9265], ["O", "1a", 0.8107, 0.9841, 0.8263], ["O", "1a", 0.8107, 0.4893, 0.3273], ["O", "1a", 0.8355, 0.7778, 0.5916], ["O", "1a", 0.7999, 0.9898, 0.3313], ["O", "1a", 0.8047, 0.4877, 0.8238], ["O", "1a", 0.8524, 0.2576, 0.0896], ["O", "1a", 0.8518, 0.7636, 0.0908], ["O", "1a", 0.8647, 0.2637, 0.5869], ["O", "1a", 0.944, 0.0354, 0.4924], ["O", "1a", 0.9525, 0.5295, -0.0092]], "relaxed_in": "r²SCAN+U (U = 2.5 eV on Fe and 2.7 eV on Mo)", "starting_structure": "a calculated one from the Materials Project"}, "ground_state": {"method": "r²SCAN+U", "program": "dft", "energy_above_hull_meV_per_atom": 5, "band_gap_eV": 0.49, "magnetic_order": "ferrimagnetic"}, "notes_on_the_results": {"notes": ["Both edges belong to the minority spin.", "HSE06 can hold up moments and open a false gap in a compound of a 4d or 5d metal that is really a metal, as many ruthenates and molybdates are."]}, "run_times": {"this_property": ["HSE06 single point with band energies, 2 runs (60 atoms, 8 k-points, bands at 5 k-points, spin-polarised): 4.0 to 5.0 min each on 32 vCPUs (AMD EPYC).", "PBEsol+U single point, 2 runs (60 atoms, 6 k-points, spin-polarised): 41 to 48 s each on 4 vCPUs (AMD EPYC).", "PBEsol+U search for the lowest filling of the orbitals (60 atoms, 6 k-points, spin-polarised, light settings): 7.2 min on 16 vCPUs (Intel Xeon 6975P-C).", "Together these used 6.8 vCPU-hours."]}}